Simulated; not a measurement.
{"formula": "Sc2O3", "space_group": "Ia-3", "property": "point defect", "of": {"defect": "Dy on Sc's site", "site": ["Sc", "24d", 0.2859, 0, 0.25]}, "method": {"name": "HSE06 supercell at one k-point, with the atoms relaxed from where r²SCAN left them after a search in PBEsol, and corrected for its size, with r²SCAN's changes of energy in a larger supercell of 160 atoms, with the 4f electrons of Dy held in the core, as many as Dy³⁺ has", "program": "VASP 6.6.1, with our DFT code for the band gap and the permittivities, and pydefect 0.10.1 for the correction", "known_error": "This sort of defect wasn't checked systematically, but donors' levels deeper than 0.1 eV were 0.3 eV from measured ones on average, and anion vacancies' 0.5 eV; any level at which the 4f shell of Dy gains or loses an electron is missing, and so is any charge that needs one; those tests had no larger supercell and no relaxation in the hybrid."}, "notes": ["An electron that might trap itself beside it wasn't sought. An element's sites are numbered in the order in which the structure lists them.", "The remaining notes are on the crystal's structure and ground state.", "The gap in r²SCAN is typically 20 to 30% too narrow, by our tests."], "caution": "Some of these results are doubtful; see the notes after them.", "values": {"stable_charges": null, "transition_levels": null}, "structure": {"cell": {"a": 9.836}, "sites": [["Sc", "8a", 0, 0, 0], ["Sc", "24d", 0.2859, 0, 0.25], ["O", "48e", 0.0955, 0.1415, 0.6312]], "relaxed_in": "r²SCAN", "starting_structure": "a measured one from the Crystallography Open Database"}, "ground_state": {"method": "r²SCAN", "program": "our DFT code", "energy_above_hull_meV_per_atom": 0, "magnetic_order": "none"}, "notes_on_the_results": {"notes": ["Charges from +2 to −2 were calculated, in a supercell of 80 atoms whose images lie 9.8 Å apart. There, at one mean-value k-point, away from Γ, VASP relaxed 41 defect structures with PBEsol, and then, with r²SCAN, the best at each charge that the defect held. A relaxation stops, often at its first step in the second functional, once it is predicted to gain under 4 meV more in the first or 8 meV in the second, and that gain is counted. One that runs out of steps may have up to 50 meV left. The size correction (after Kumagai and Oba) uses a static permittivity of 15.6. Each of two sites of Sc had its own search through the charges. The numbers here are for the site Sc2, on which the defect costs least in r²SCAN, to within 0.1 eV, in mid-gap.", "VASP then relaxed the perfect cell and three of the defect's structures in HSE06, on the same lattice. The perfect cell's atoms moved by up to 0.01 Å, which gained 0.01 eV, and the defect's structures were given the same moves beforehand. The valence-band top is the perfect cell's highest level, moved by r²SCAN's step from its k-point to the true top. The gap of 5.72 eV is HSE06's by our DFT code on r²SCAN's structure, plus the 0.02 eV by which relaxing widened it at the cell's k-point.", "With r²SCAN, VASP also relaxed the states that are stable or nearly so in a larger supercell, of 160 atoms whose images lie 13.9 Å apart, and corrected them likewise. That changed their energies by +0.06 eV at +2, −0.01 eV at +1 and 0.00 eV at 0. HSE06 wasn't run in that cell, and its energies at those charges are given the same changes.", "Its levels in HSE06 aren't settled, since the study in r²SCAN, with self-interaction taken out, traps a hole on it, and the hybrid binds it less than that study does, and by under 0.6 eV if at all, starting from a structure from that study.", "Counting from the valence-band top, the study from r²SCAN's energies, in HSE06's gap of 5.70 eV on r²SCAN's structure, has (+1/0) at 0.51 eV. That study's energy at a charge of +1 isn't plain r²SCAN's, whose self-interaction tends to spread a carrier. The trapped hole's energy is taken from its orbital, as calculated in the same structure without that carrier. Not all of that study's levels are settled.", "These further numbers aren't settled. By HSE06's own states, at +2, +1 and 0, the metastable (+1/0) lies 0.29 eV above the valence-band top, and (+2/0) lies 0.34 eV above the valence-band top.", "The remaining notes are on the crystal's structure and ground state.", "Only estimates put some other structures of this formula higher, so one may still be lower. They rest partly on a stored DFT result in ABINIT's r²SCAN, shifted by a fit to the scale of our DFT code's r²SCAN, and partly on a structure that a learned potential relaxed, and DFT didn't."]}, "run_times": {"this_property": ["Our DFT code, r²SCAN single point (40 atoms, 3×3×3 k-mesh): 9 s on 4 vCPUs (AMD EPYC).", "Our DFT code, HSE06 single point with band energies (40 atoms, 3×3×3 k-mesh, bands at 3 k-points): 2.1 min on 16 vCPUs (AMD EPYC).", "Our DFT code, r²SCAN single point with band energies (40 atoms, 4×4×4 k-mesh, bands at 4 k-points): 6 s on 16 vCPUs (AMD EPYC).", "Our DFT code, r²SCAN DFPT Γ-point phonons, permittivity and Born charges with their ground state (40 atoms, 3×3×3 k-mesh, further k-points of its own for the field's response): 77 s on 16 vCPUs (AMD EPYC).", "pydefect, finite-size charge corrections, 53 runs: 2 to 5 s each on 4 vCPUs, summing to 2.1 min.", "Its runs, timed or not, include those on the perfect crystal, and the semilocal search for the defect's structures."]}}